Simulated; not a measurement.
{"formula": "La3MgN", "space_group": "Cmmm", "property": "Bader charges", "method": {"name": "r²SCAN+rVV10, with Bader's analysis of the density", "program": "our DFT code", "known_error": "In our tests on over 100 crystals, our DFT code's and VASP's mean charges of an element differed by 0.01 e in the median, and by about 0.3 e at most, in perchlorates, where our DFT code's match a calculation with all the electrons."}, "notes": ["Sites are numbered by element in the order of the structure's list, and are given only where an element's atoms differ by 0.05 e or more.", "A Bader charge is not an oxidation state: in a salt it's usually smaller, and in an alloy it also counts how the atoms share the space.", "Our own script averages the atoms' charges, and gives any maximum of the density on a bond between two like atoms of a non-metal or metalloid to those atoms.", "Electrons between the atoms, as in an electride, count as an atom's unless the density has a maximum there."], "values": {"mean_charges_e": {"La": 0.89, "Mg": -0.84, "N": -1.84}, "charges_of_unlike_sites_e": {"La1": 0.9, "La2": 1.01, "La3": 0.77}, "mean_basin_volumes_Å3": {"La": 29.4, "Mg": 34.5, "N": 15.1}}, "structure": {"cell": {"a": 7.361, "b": 14.421, "c": 5.193}, "sites": [["La", "4e", 0.25, 0.25, 0], ["La", "4g", 0.2378, 0, 0], ["La", "4j", 0, 0.133, 0.5], ["Mg", "4j", 0, 0.3831, 0.5], ["N", "4i", 0, 0.1279, 0]], "relaxed_in": "r²SCAN+rVV10", "starting_structure": "a calculated one from the Alexandria database"}, "ground_state": {"method": "r²SCAN+rVV10", "program": "our DFT code", "energy_above_hull_meV_per_atom": 24, "magnetic_order": "none"}, "notes_on_the_results": {"notes": ["The remaining notes are on the crystal's structure and ground state.", "The crystal lies 24 meV per atom above another structure of this formula, one from Alexandria in space group Pm-3m."]}, "run_times": {"this_property": ["Our DFT code, r²SCAN+rVV10 single point with Bader charges (10 atoms, 320 k-points): 21 s on 16 vCPUs (Intel Xeon)."]}}